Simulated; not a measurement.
{"formula": "MnCu7", "space_group": "Fm-3m", "property": "surface energy and work function", "of": {"face": "(1 1 0)", "termination": "half a plane of Cu, with MnCu3 at 1.28 Å beneath it as cut"}, "method": {"name": "r²SCAN on a slab", "program": "dft", "known_error": "In our r²SCAN tests on four faces of Fe and Ni, work functions were 0.25 to 1.0 eV too low, and Fe's mean surface energy matched measurement; other magnets' are untested."}, "notes": ["The slab was started in the crystal's magnetic order, and no other was tried at the face.", "The surface stress is rough: in our test on one face of a metal, it went from 0.8 to 1.9 N/m with the mesh and the thickness.", "The moments are sizes, for each element's outermost atoms, however deep those lie. Each is within a sphere whose radius is about 0.4 of its atom's shortest bond, so a change in that bond at the face changes the value by that alone.", "The cut leaves half of one plane on each side, and a face that ends in a whole plane can have very different values.", "The cut breaks 48.3 Cu–Cu (2.56 to 2.57 Å) and 16.1 Mn–Cu (2.56 to 2.57 Å) bonds per nm², for the two new faces together.", "The slab is bare and stoichiometric. A learned potential (PET-OMat) chose its cut and starting positions, from which r²SCAN relaxed it. A reconstruction may have been missed, and no other thickness was tried.", "The remaining notes are on the crystal's structure and ground state.", "r²SCAN can give a metal moments that are too large, or that the real one lacks, and can choose the wrong order."], "caution": "The crystal's structure or ground state is in some doubt; see the notes after the results.", "values": {"surface_energy_J_per_m2": 1.75, "work_function_eV": 4.42, "tensile_surface_stress_averaged_over_directions_N_per_m": 1.7, "outer_atoms_move_out_from_slab_middle_A": {"Cu": -0.21}, "moment_within_spheres_of_topmost_atoms_μB": {"Mn": 4.16}, "their_moment_within_spheres_in_the_crystal_μB": {"Mn": 3.89}}, "structure": {"cell": {"a": 7.248}, "sites": [["Mn", "4a", 0, 0, 0], ["Cu", "4b", 0.5, 0.5, 0.5], ["Cu", "24d", 0, 0.25, 0.25]], "relaxed_in": "r²SCAN", "starting_structure": "an ordered model of a disordered alloy, made by putting other elements into a structure from the Materials Project or the Crystallography Open Database and relaxing it with the learned potential PET-OMat", "slab": {"atoms": 32, "thickness_A": 10.2, "surface_cell": {"a": 5.11, "b": 7.28, "gamma": 90.0}}}, "ground_state": {"method": "r²SCAN", "program": "dft", "energy_above_hull_meV_per_atom": 37, "magnetic_order": "antiferromagnetic"}, "notes_on_the_results": {"notes": ["Another cut of this face gives 1.74 J/m², as the mean of its two sides.", "The remaining notes are on the crystal's structure and ground state.", "In its magnetic order, a distortion strains the crystal by up to 0.5%, which is averaged out in the structure that is given."]}, "run_times": {"this_property": ["The learned potential PET-OMat, first guess at the structure, which DFT may not use (16 atoms): 10 s on 4 vCPUs (AMD EPYC).", "The learned potential PET-OMat, screening and relaxations of candidate slabs, 3 runs (at most 96 atoms): from 29 s (1 face) to 78 s (6 faces) on 16 vCPUs, summing to 2.3 min.", "r²SCAN relaxation in a fixed cell, 4 runs (spin-polarised, cell with vacuum, 4 steps): from 67 s (32 atoms, 64 k-points) to 4.4 min (48 atoms, 40 k-points) on 16 vCPUs (AMD EPYC), summing to 9.5 min.", "r²SCAN single point, 5 runs (spin-polarised): from 64 s (16 atoms, 1,144 k-points) to 4.7 min (48 atoms, 77 k-points, cell with vacuum) on 16 vCPUs, summing to 11 min.", "r²SCAN single point (16 atoms, 1,232 k-points, spin-polarised): 6 s on one H100 GPU.", "r²SCAN single point (16 atoms, 1,089 k-points, spin-polarised): 3.3 min on 4 vCPUs (Intel Xeon Platinum 8375C).", "Together these used 6.3 vCPU-hours and 6 s of an H100.", "These runs were for 4 cuts of its faces together."]}}